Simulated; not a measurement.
{"formula": "KSbSe2", "space_group": "P2/c", "property": "relaxed structure and ground state", "method": {"name": "RPBE", "program": "dft", "in_general": "The crystal is relaxed with density functional theory in a plane-wave PAW code, using RPBE, a GGA functional, with spin. DFT starts from a learned potential's guess (PET-MAD or PET-OMat) where that lies near the starting structure, and from the starting structure too where the guess goes far. A few collinear magnetic orders are tried wherever a moment survives, and the relaxation keeps the starting symmetry unless such an order lowers it. All this is at 0 K, for perfectly ordered crystals, without zero-point energy, spin–orbit coupling, a Hubbard U or long-range dispersion forces."}, "values": {"volume_Å3_per_atom": 38.25, "density_g_per_cm3": 3.46, "formation_energy_eV_per_atom": -0.696, "band_gap_eV": 1.37, "least_direct_gap_eV": 1.48, "magnetic_order": "none"}, "structure": {"cell": {"a": 6.985, "b": 6.906, "c": 13.796, "beta": 113.12}, "sites": [["K", "4g", 0.1376, 0.2381, 0.1211], ["Sb", "4g", 0.4271, 0.3104, 0.8784], ["Se", "4g", 0.2213, 0.2796, 0.6447], ["Se", "4g", 0.3764, 0.3161, 0.3876]], "relaxed_in": "RPBE", "starting_structure": "a measured one from the Crystallography Open Database", "before_relaxation": {"space_group": "P-1", "cell": {"a": 6.445, "b": 6.45, "c": 12.481, "alpha": 99.25, "beta": 99.44, "gamma": 103.16}, "sites": [["K", "2i", 0.0637, 0.3241, 0.1536], ["K", "2i", 0.4159, 0.7264, 0.5868], ["Sb", "2i", 0.0792, 0.1955, 0.6512], ["Sb", "2i", 0.4912, 0.7759, 0.086], ["Se", "2i", 0.0631, 0.2142, 0.4057], ["Se", "2i", 0.1036, 0.2157, 0.8792], ["Se", "2i", 0.4758, 0.8173, 0.8646], ["Se", "2i", 0.4909, 0.2526, 0.6762]]}}, "measured": ["The calculation began from the structure of COD 7221206 (Zeitschrift für Naturforschung B 32, 1346, 1977)."], "notes_on_the_results": {"notes": ["Relaxed KSbSe₂: space group P2/c, 16 atoms in the primitive cell, 38.25 Å³ per atom, 3.46 g/cm³", "The crystal began in space group P-1 with 16 atoms in the primitive cell, and ended within 0.03 Å of this higher symmetry.", "Neighbours: K has 6 Se at 3.38 to 3.62 Å [KSe₆ octahedron, angles 70 to 106°]. Sb has 4 Se (2 at 2.61, 1 at 2.97 and 1 at 2.98 Å, the nearest two 104° apart) [SbSe₄, with angles of 86 to 176°]. Se1 has 2 Sb at 2.61 and 2.98 Å (93° apart) and 3 K (1 at 3.38, 1 at 3.55 and 1 at 3.62 Å). Se2 has 2 Sb at 2.61 and 2.97 Å (93° apart) and 3 K (1 at 3.43, 1 at 3.49 and 1 at 3.59 Å).", "DFT ends in this structure from a learned potential's guess, which lay near the starting structure.", "Formation energy: −0.696 eV per atom, from bcc K (space group Im-3m), rhombohedral Sb (space group R-3m) and trigonal Se (space group P3_121).", "Magnetism: no moments survive from a start with parallel spins.", "Band gap (RPBE): 1.37 eV, indirect, from the zone-boundary point k = (0, 0.5, 0) to the zone-boundary point k = (0.5, 0.5, 0). The least direct gap is 1.48 eV, at the zone-boundary point k = (0.5, 0.5, 0). Here k is in the reciprocal axes of the conventional cell."]}, "run_times": {"this_calculation": ["RPBE single point (16 atoms, 24 k-points, spin-polarised): 17 s on 4 vCPUs (AMD EPYC).", "RPBE relaxation, 3 runs (16 atoms): from 9 s (16 k-points, 6 steps) to 25 s (72 k-points, 2 steps) on 16 vCPUs, summing to 53 s.", "RPBE single point with band energies, 2 runs (16 atoms, 16 k-points): 10 s (bands at 30 k-points) and 37 s (bands at 95 k-points) on 16 vCPUs.", "Together these used 28 vCPU-minutes."]}}